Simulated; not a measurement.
{"formula": "MgGeTe2", "space_group": "R-3m", "property": "refractive index and optical absorption", "method": {"name": "r²SCAN+rVV10 by independent particles, moved to HSE06's gap, without excitons, local fields, phonons or spin–orbit coupling", "program": "dft", "known_error": "In our tests on 54 crystals with direct gaps over 1.2 eV, it missed the refractive index measured below the gap by 3% on average, while Abbe numbers were about a quarter too high, and absorption near the edge was often only half the measured."}, "notes": ["If p, d or f levels of Te form a band edge, spin–orbit coupling mixes them, which can brighten a weak or forbidden transition, though not one that parity forbids.", "Coordinates of k are in the reciprocal axes of the conventional cell."], "caution": "Some of these results are doubtful; see the notes after them.", "structure": {"cell": {"a": 4.226, "c": 20.531}, "sites": [["Mg", "3a", 0, 0, 0], ["Ge", "3b", 0, 0, 0.5], ["Te", "6c", 0, 0, 0.2508]], "relaxed_in": "r²SCAN+rVV10", "starting_structure": "a calculated one from the Alexandria database"}, "values": {"refractive_index_at_long_wavelengths": 4.05, "electronic_permittivity": 16.4, "refractive_index_at_589_nm": 5.97, "refractive_index_at_589_nm_by_polarisation": {"across c": 6.17, "along c": 5.57}, "birefringence_at_long_wavelengths": 0.145, "birefringence_at_589_nm": 0.597, "abbe_number": null, "onset_of_direct_absorption_at_1_per_μm_eV": 1.87, "onset_above_band_gap_eV": 1.24, "onset_of_direct_absorption_at_10_per_μm_eV": 1.98, "direct_absorption_at_589_nm_per_μm": 17, "efficiency_of_an_ideal_solar_cell_0.5_μm_thick_by_direct_absorption_percent": 5.5}, "ground_state": {"method": "r²SCAN+rVV10", "program": "dft", "energy_above_hull_meV_per_atom": 80, "magnetic_order": "none"}, "notes_on_the_results": {"notes": ["Every transition is moved up by 0.22 eV, which makes the least direct gap 1.74 eV, as in HSE06. The band gap in HSE06 is 0.63 eV, and without phonons nothing is absorbed between the two.", "The transition across r²SCAN+rVV10's least direct gap, at the zone-boundary point k = (0, 0, 1.5), is weak: its Kane energy 2|p|²/m is 0.80 eV, as a mean over polarisations (0.00 across c and 2.4 along c). The first transition at that point whose mean Kane energy is 1 eV or more lies 0.31 eV higher.", "The polarisations' onsets lie close together: their spread, from where one reaches 1 per μm to where all do, is 0.02 eV.", "Up to 9 eV, the mean ε₂, smoothed by 0.1 eV, has peaks of 30 at 2.5 eV, 39 at 3.2 eV, 5.8 at 5.8 eV and 6.5 at 6.7 eV.", "Light of 589 nm lies above the direct gap, so the index there is the real part of a complex one, which we haven't tested and which can change fast with the wavelength. The mean index doesn't rise from 656 nm to 486, where it is 5.68 and 5.36, so it has no Abbe number.", "Sunlight (AM1.5G) offers 61.4 mA/cm² above the band gap of 0.63 eV, of which a film 500 nm thick on a mirror, with no reflection at its front, absorbs 18.5 by direct transitions. With only the radiative loss of a perfect absorber with that gap, a film's efficiency would be 5.5%. With so indirect a gap a real film also absorbs with a phonon's help, as silicon does, and could be far more efficient.", "Spin–orbit coupling, which is left out, narrows the least direct gap by 0.10 eV, and may move the onsets by as much.", "The onsets share the error of HSE06's gap. In our tests on 27 semiconductors to which it gave under 1 eV, HSE06 missed the measured gap by 0.2 eV on average.", "The remaining notes are on the crystal's structure and ground state.", "In r²SCAN+rVV10, a gap as narrow as this crystal's is often half the real one, or less."]}, "run_times": {"this_property": ["HSE06 single point with band energies (4 atoms, 196 k-points, bands at 7 k-points): 20 s on 16 vCPUs (AMD EPYC).", "r²SCAN+rVV10 single point with independent-particle optics (4 atoms, 338 k-points, 169-point k-mesh for the optics, 48 bands, k·p interpolation between the k-points): 19 s on 4 vCPUs (AMD EPYC).", "r²SCAN+rVV10 single point with independent-particle optics (4 atoms, 338 k-points, 1 k-point for the optics, 8 empty bands): 10 s on 4 vCPUs (AMD EPYC).", "Together these used 7.3 vCPU-minutes."]}}